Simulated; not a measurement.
{"guest": "Ge", "face": "tetragonal MoSi₂(110)", "about": "Ge in place of Si, from the face inwards. That bears on whether it gathers at the face of a growing film of MoSi2, or is buried in it. The face was cut from the crystal with a = 3.22, c = 7.87 Å, with Mo and Si outermost.", "method": "Plane-wave PAW DFT in VASP 6.6.1, with its usual datasets at 450 eV. rev-vdW-DF2 made the structures, from the proposals of the learned potential PET-MAD. RPBE, BEEF-vdW and r²SCAN+rVV10 are single points on those, with all lengths scaled to each one's own lattice. The face is an ideal one, in a small cell with no other defect, and energies are electronic unless they say otherwise. The slab is Mo18Si36, 11.4 Å thick with its lowest 18 atoms held, in a cell of 0.54 nm² by 24.9 Å. Its k-mesh is 3×3 for structures and 5×5 for energies, which are extrapolated from a Gaussian smearing of 0.2 eV, and have a dipole correction. The slab's runs have no spin, and each state was tested for a magnet from one start in rev-vdW-DF2. Against rev-vdW-DF2's, lengths are +0.5% in RPBE, +0.0% in BEEF-vdW, -0.5% in r²SCAN+rVV10. The guest is counted from solid Ge, and the atom that it replaces from solid Si, which needn't be in equilibrium with this compound.", "search": "One Si atom was replaced in each of 3 of its planes. At each site, PET-MAD relaxed 32 starts up to 1.5 Å off the site, and DFT the lowest one or two that stayed within 2.4 Å of it and left the other atoms on theirs. Any structure in which whole planes of the film had slid was set aside, even if lower, since these values are for the unfaulted film. The guest may be lower between the atoms, on top of the face, or where a neighbour has filled the site, none of which is sought here, and nor is any barrier.", "known_errors": ["Our check against measurements, mostly quoted ones, had only lone atoms in pure metals, with no halogen and only two on a lattice site. It added the interstitials' zero-point energies. For the deepest H's energy against the enthalpy of solution in the bulk, in 14 cases (H), rev-vdW-DF2 was off by a mean 0.11 eV (24% of their mean size), and by 21% in the changes between them, which met our mark. The first figure is 42% in RPBE, 52% in BEEF-vdW and 23% in r²SCAN+rVV10. For the face's state against the deepest, beside the enthalpy of segregation, in 15 cases (C, S, Si and H), rev-vdW-DF2 was off by a mean 0.29 eV (23% of their mean size), and by 56% in the changes between them, which missed our mark. The first figure is 25% in RPBE, 25% in BEEF-vdW and 30% in r²SCAN+rVV10. Those on a lattice site were off by 0.70 eV (50%) and 0.75 eV (79%), against measurements that we had marked beforehand as weak.", "In random samples, the differences between a case's states and tops moved by a mean 0.01 eV (1% of their mean size) and at most 0.10 eV, in 174 cases, with two more k-points each way in rev-vdW-DF2. Lone atoms' formation energies then moved by a mean 0.01 eV (1% of their mean size) and at most 0.14 eV, in 171 cases. The Bader charges' grid wasn't tested.", "Our DFT code, a second code with its own datasets, differed on the energies between states and tops by a mean 0.02 eV (1% of their mean size) and at most 0.14 eV, in 122 cases, and in r²SCAN+rVV10 by a mean 0.02 eV (1% of their mean size) and at most 0.15 eV, in 122 cases. It didn't repeat the formation energies.", "On lattice sites, a larger slab moved those differences in rev-vdW-DF2 by a mean 0.11 eV (13% of their mean size) and at most 0.53 eV, in 18 cases, and the formation energies by a mean 0.09 eV (5% of their mean size) and at most 0.59 eV, in 20 cases.", "Between the atoms, a larger slab moved those differences in rev-vdW-DF2 by a mean 0.08 eV (4% of their mean size) and at most 0.37 eV, in 9 cases, and the formation energies by a mean 0.05 eV (4% of their mean size) and at most 0.20 eV, in 9 cases.", "With three times the starts, on the same potential, 1 of 119 states and 1 of 15 tops were new or over 0.05 eV lower."], "sites": [{"site_under_the_outermost_atoms_Å": 0.0, "the_guest_lies": "in the site", "formation_energy_eV": {"rev-vdW-DF2": 0.25, "RPBE": 0.31, "BEEF-vdW": 0.29, "r²SCAN+rVV10": 0.32, "range": "0.07 eV, 24% of their mean size", "signs": "agree"}, "energy_over_that_at_4.5_Å_eV": {"rev-vdW-DF2": -0.38, "RPBE": -0.4, "BEEF-vdW": -0.44, "r²SCAN+rVV10": -0.33, "range": "0.11 eV, 28% of their mean size", "signs": "agree"}, "in_rev-vdW-DF2": {"move_off_the_site_Å": 0.22, "height_over_the_clean_face's_outermost_atoms_Å": 0.22, "nearest_neighbours_Å": {"Si": [2.58, 2.7, 2.7, 2.83], "Mo": [2.64, 2.64, 2.73, 2.81]}, "bader_charge_e": -0.19, "largest_move_of_a_film_atom_Å": 0.06, "it_and_its_neighbours_Å": "Ge 0.00 0.00 0.22; Si 1.28 -2.22 -0.03; Mo 2.62 0.06 -0.10; Mo -1.36 -2.24 -0.10; Si 1.26 2.38 -0.02; Si -2.69 0.10 -0.02; Mo -1.36 2.35 -0.10; Mo 0.62 -1.08 -2.30; Si -0.70 1.21 -2.24"}}, {"site_under_the_outermost_atoms_Å": 2.3, "the_guest_lies": "in the site", "formation_energy_eV": {"rev-vdW-DF2": 0.68, "RPBE": 0.77, "BEEF-vdW": 0.8, "r²SCAN+rVV10": 0.72, "range": "0.12 eV, 16% of their mean size", "signs": "agree"}, "energy_over_that_at_4.5_Å_eV": {"rev-vdW-DF2": 0.06, "RPBE": 0.06, "BEEF-vdW": 0.06, "r²SCAN+rVV10": 0.07, "range": "0.01 eV, of values near zero", "signs": "agree"}, "in_rev-vdW-DF2": {"move_off_the_site_Å": 0.03, "height_over_the_clean_face's_outermost_atoms_Å": -2.23, "nearest_neighbours_Å": {"Mo": [2.55, 2.64, 2.64, 2.65, 2.68], "Si": [2.61, 2.66, 2.66, 2.68, 2.69]}, "bader_charge_e": -0.16, "largest_move_of_a_film_atom_Å": 0.09, "it_and_its_neighbours_Å": "Ge 0.00 0.00 -2.23; Mo 0.66 -1.15 -0.05; Si 1.31 -2.27 -2.23; Mo 2.64 0.00 -2.29; Mo -1.32 -2.28 -2.29; Mo -1.32 2.29 -2.29; Si -2.66 0.01 -2.24; Si 1.32 2.31 -2.24; Mo 0.66 -1.14 -4.57; Si -0.67 1.15 -4.56; Si -0.69 1.20 0.08"}}, {"site_under_the_outermost_atoms_Å": 4.5, "the_guest_lies": "in the site", "formation_energy_eV": {"rev-vdW-DF2": 0.63, "RPBE": 0.71, "BEEF-vdW": 0.74, "r²SCAN+rVV10": 0.65, "range": "0.11 eV, 16% of their mean size", "signs": "agree"}, "in_rev-vdW-DF2": {"move_off_the_site_Å": 0.02, "height_over_the_clean_face's_outermost_atoms_Å": -4.54, "nearest_neighbours_Å": {"Mo": [2.62, 2.64, 2.64, 2.64, 2.66], "Si": [2.63, 2.65, 2.65, 2.66, 2.68]}, "bader_charge_e": -0.16, "largest_move_of_a_film_atom_Å": 0.04, "it_and_its_neighbours_Å": "Ge 0.00 0.00 -4.54; Mo 0.66 -1.15 -2.27; Si 1.32 -2.28 -4.53; Mo -1.32 2.29 -4.55; Mo -1.32 -2.29 -4.55; Mo 2.64 0.00 -4.55; Si -2.65 0.00 -4.54; Si 1.33 2.30 -4.54; Mo 0.66 -1.15 -6.84; Si -0.67 1.15 -6.84; Si -0.67 1.16 -2.21"}}], "run_times": ["rev-vdW-DF2 single points on a crystal at several volumes in VASP, 3 runs (2 to 3 atoms): 395 to 756 s each on 16 vCPUs (AMD EPYC).", "RPBE single points on a crystal at several volumes in VASP, 3 runs (2 to 3 atoms): 23 to 72 s each on 16 vCPUs (AMD EPYC).", "BEEF-vdW single points on a crystal at several volumes in VASP, 3 runs (2 to 3 atoms): 395 to 454 s each on 16 vCPUs (AMD EPYC).", "r²SCAN+rVV10 single points on a crystal at several volumes in VASP, 3 runs (2 to 3 atoms): 207 to 568 s each on 16 vCPUs (AMD EPYC).", "a search with the learned potential PET-MAD, 4 runs (54 atoms): 29 to 55 s each on 16 vCPUs (AMD EPYC, Intel Xeon).", "rev-vdW-DF2 relaxation of a slab in VASP, with the learned potential PET-MAD choosing the steps, 5 runs (54 atoms): 353 to 559 s each on 16 vCPUs (AMD EPYC, Intel Xeon).", "rev-vdW-DF2 single point on a slab in VASP, with Bader's charges by critic2, 4 runs (54 atoms): 416 to 630 s each on 16 vCPUs (AMD EPYC, Intel Xeon).", "RPBE, BEEF-vdW and r²SCAN+rVV10 single points on a slab in VASP, 4 runs (54 atoms): 2,159 to 2,975 s each on 16 vCPUs (AMD EPYC, Intel Xeon).", "rev-vdW-DF2 test for spin in VASP, 4 runs (54 atoms): 1,303 to 8,618 s each on 16 vCPUs (AMD EPYC)."]}